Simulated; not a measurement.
{"formula": "MgCuIn", "space_group": "P-62m", "property": "optical response and colour of a metal", "method": {"name": "r²SCAN", "program": "dft", "known_error": "In our tests on 21 metals, its reflectance near 633 nm missed the measured one by 4 percentage points in the median, but by 19 to 28 in copper, TiN and AuAl₂, and in an earlier test by 38 in VN."}, "notes": ["The spectrum is that of independent particles, without local fields or spin–orbit coupling. The free electrons' damping isn't calculated, but taken as 0.1 eV. The transitions between bands are smeared by 0.1 eV, and their lifetimes, which would smooth peaks and dips, are left out.", "A reflectance is a flat surface's at normal incidence, and the colour is that of its mirror reflection in daylight. They and ε are means over polarisations. The film is free-standing and has that mean ε, and the sunlight is AM1.5G. The sphere is far smaller than the wavelength, and a value for a range is a mean over photon energy. The dip is the lowest clear local minimum from 390 to 750 nm, and its place is only rough.", "r²SCAN puts the filled d bands of Cu too high, so any transitions from them begin too low, in a true metal by some tenths of an eV.", "The lowest plasmon is taken as the first energy at which ε₁ rises through zero with an ε₂ under 2, or under 5 if that zero is sharp. The strongest peak of energy loss can lie far higher. Over 8 eV ε₁ often grazes zero, so the plasmon can be many eV wide, and another zero could have counted. Its energy hasn't been tested against measurement."], "structure": {"cell": {"a": 7.562, "c": 3.288}, "sites": [["Mg", "3f", 0.3816, 0, 0], ["Cu", "1a", 0, 0, 0], ["Cu", "2d", "1/3", "2/3", 0.5], ["In", "3g", 0.7146, 0, 0.5]], "relaxed_in": "r²SCAN", "starting_structure": "a guess, made by putting other elements into a known structure and scaling its cell"}, "values": {"unscreened_plasma_energy_of_free_electrons_eV": 6.25, "least_unscreened_plasma_energy_over_polarisations_eV": 5.92, "polarisation_of_plasmon_and_onset": "along c", "lowest_plasmon_eV": 11.8, "interband_onset_eV": null, "reflectance_percent": {"450 nm": 78, "550 nm": 73, "633 nm": 69, "650 nm": 68}, "permittivity_at_633_nm": {"ε1": -7.5, "ε2": 27}, "dip_in_reflectance": {"wavelength_nm": 720, "reflectance_percent": 65}, "interband_ε2": {"0.5 eV": 121, "0.75 eV": 82, "1 eV": 49, "1.25 eV": 32, "1.5 eV": 20, "2 eV": 28, "3 eV": 8.9, "5 eV": 3.3}, "plasmonic_quality_−ε1/ε2_at_633_nm": 0.28, "colour_CIELAB": {"L*": 88, "a*": -1, "b*": -4, "C*": 4}, "sunlight_absorbed_by_an_opaque_piece_percent": 24, "daylight_through_a_10_nm_film_percent": 13, "width_of_hyperbolic_range_eV": 0.0, "absorption_of_a_small_sphere_in_water_um2_per_um3": {"400 to 700 nm": 8.6, "700 to 1350 nm": 3.6}, "mean_interband_ε2_from_800_to_2500_nm": 56}, "ground_state": {"method": "r²SCAN", "program": "dft", "energy_above_hull_meV_per_atom": 30, "magnetic_order": "none"}, "notes_on_the_results": {"notes": ["The free electrons' plasma energy is 6.25 eV (5.9 across c and 6.9 along c). The plasmon is given for light polarised along c, where the crystal conducts best. With the transitions between bands, the lowest plasmon lies at 11.80 eV, where that polarisation's ε₁ rises through zero and ε₂, with the free electrons' part, is 0.50.", "Up to 8 eV, the mean ε₂ of the transitions between bands has a local peak of 30 at 2.1 eV. For light polarised along c, the ε₂ of the transitions between bands is already over 1 at 0.3 eV, the lowest energy that is looked at, so no onset is given. A clear window, in which it stays under 1 just above the plasmon, is looked for only where the plasmon lies under 5 eV.", "At 633 nm, by axis, ε is 1.1 + 34i across c and −25 + 14i along c. Depending on the polarisation, it reflects 61% across c and 83% along c, a contrast of 22 points.", "Between 0.5 and 5 eV, a small sphere of it in water absorbs with its most prominent peak at 1.64 eV, where its cross-section for each volume is 7.0 μm² per μm³ and ε is −4.4 + 19i for the polarisation that absorbs most. By 5 eV that cross-section has risen further, to 142. The sphere's plasmon needs ε₁ near −3.5 and a small ε₂.", "From 1.72 eV to 1.98 eV, ε₁ is negative for one polarisation and positive for another. But to count as hyperbolic it has to be larger in size than ε₂ in both, and no such range is 0.05 eV wide. Within that stretch it comes nearest at 1.80 eV, where ε is 2.6 + 25i across c and −31 + 16i along c."]}, "run_times": {"this_property": ["r²SCAN single point with independent-particle optics (9 atoms, 468 k-points, 114 bands, k·p interpolation between the k-points): 89 s on 4 vCPUs (AMD EPYC)."]}}